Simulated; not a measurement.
{"formula": "Y6MnAs2", "space_group": "P-62m", "property": "orbital make-up of the electronic states", "method": {"name": "r²SCAN+rVV10, with Löwdin's projections of the states", "program": "our DFT code", "known_error": "In our tests on 61 crystals, our DFT code and VASP agreed within 0.05 eV on a centre and 1 point on a share nine times in ten, but another choice of orbitals often changes a share by 10 to 60% of itself, and typically moves a centre by 0.1 eV, or by 0.3 for an early metal's d and 0.7 for a metal's p."}, "notes": ["Our DFT code projects the states on free atoms' orbitals, made orthogonal by Löwdin's method, and our own script averages over energy, so counts and shares are approximate.", "A shell's centre is the mean energy of the middle 80% of its filled states, over all its element's atoms, and its marks are the means around their 10% and 90% points. Its count includes its share of the bonds, so a formally empty shell has one too.", "Energies are from the Fermi level, and states are counted down to −12 eV, or −17 for Y 4d, As 4s and As 4p. A shell may have gaps between its marks, so its centre is a mean and needn't be a level. Weight in a distant band can pull a mark far out, and the centre too.", "Densities of states are of both spins, and are converged to about 5%, except beside narrow peaks and in dips. Those at the Fermi level are averaged over about 0.1 eV, so beside a steep edge they take in its tail.", "The rest of the states lies in shells that aren't named, such as most elements' outer s, or in no orbital, as between the atoms. Most metals' empty p shells aren't projected on, so their neighbours' counts and shares take in part of that weight.", "The d shell of Y is wide enough to take in part of the neighbours' states, so its weight in the filled states and at the Fermi level can be too high.", "The remaining notes are on the crystal's structure and ground state.", "r²SCAN+rVV10 can give a metal moments that are too large, or that the real one lacks, and can choose the wrong order."], "structure": {"cell": {"a": 7.858, "c": 4.291}, "sites": [["Y", "3f", 0.4126, 0, 0], ["Y", "3g", 0.7507, 0, 0.5], ["Mn", "1a", 0, 0, 0], ["As", "2d", "1/3", "2/3", 0.5]], "relaxed_in": "r²SCAN+rVV10", "starting_structure": "a calculated one from the Open Quantum Materials Database"}, "values": {"filled_shells": {"Y 4d": {"electrons_per_atom": 2.1, "centre_eV": -1.8, "lower_mark_eV": -4.8, "upper_mark_eV": -0.4}, "Mn 3d": {"electrons_per_atom": 5.5, "centre_eV": -3.06, "lower_mark_eV": -3.4, "upper_mark_eV": -1.3}, "As 4s": {"electrons_per_atom": 1.5, "centre_eV": -11.34, "lower_mark_eV": -11.6, "upper_mark_eV": -10.6}, "As 4p": {"electrons_per_atom": 4.0, "centre_eV": -3.43, "lower_mark_eV": -4.5, "upper_mark_eV": -2.0}}, "states_at_the_fermi_level_per_eV_per_atom": 0.31, "mean_states_per_eV_per_atom_in_ranges_from_the_fermi_level": {"−1.5 to 0 eV": 0.72, "−0.3 to 0 eV": 0.3, "0 to 0.3 eV": 0.47, "0 to 1.5 eV": 0.95}, "shares_at_the_fermi_level_percent": {"Y 4d": 83, "Mn 3d": 6, "As 4p": 3, "the rest": 8}, "states_at_the_fermi_level_per_eV_per_atom_of_its_element": {"Y 4d": 0.39, "Mn 3d": 0.16, "As 4s": 0.003, "As 4p": 0.041}}, "ground_state": {"method": "r²SCAN+rVV10", "program": "our DFT code", "energy_above_hull_meV_per_atom": 53, "magnetic_order": "ferrimagnetic"}, "notes_on_the_results": {"notes": ["Within 1.5 eV of the Fermi level the density of states, per eV and atom and averaged over about 0.1 eV, is highest (1.31) at +0.75 eV. Within 1.5 eV of the Fermi level it is lowest (0.29) at −0.15 eV."]}, "run_times": {"this_property": ["Our DFT code, r²SCAN+rVV10 single point with density of states (9 atoms, 200 k-points, 1,500-point k-mesh for the density of states, spin-polarised): 58 s on 16 vCPUs (AMD EPYC)."]}}